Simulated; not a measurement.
{"formula": "Sr2IrPtZn6", "space_group": "Fm-3m", "property": "orbital make-up of the electronic states", "method": {"name": "r²SCAN, with Löwdin's projections of the states", "program": "our DFT code", "known_error": "In our tests on 61 crystals, our DFT code and VASP agreed within 0.05 eV on a centre and 1 point on a share nine times in ten, but another choice of orbitals often changes a share by 10 to 60% of itself, and typically moves a centre by 0.1 eV, or by 0.3 for an early metal's d and 0.7 for a metal's p."}, "notes": ["Our DFT code projects the states on free atoms' orbitals, made orthogonal by Löwdin's method, and our own script averages over energy, so counts and shares are approximate.", "A shell's centre is the mean energy of the middle 80% of its filled states, over all its element's atoms, and its marks are the means around their 10% and 90% points. Its count includes its share of the bonds, so a formally empty shell has one too.", "In our tests against measurement (in arXiv:1505.05245 and arXiv:2007.11150), r²SCAN put the d states of Zn and Cd 1.6 to 3.2 eV too high.", "Energies are from the Fermi level, and states are counted down to −12 eV, or −17 for Zn 3d. A shell may have gaps between its marks, so its centre is a mean and needn't be a level. Weight in a distant band can pull a mark far out, and the centre too.", "Densities of states are of both spins, and are converged to about 5%, except beside narrow peaks and in dips. Those at the Fermi level are averaged over about 0.1 eV, so beside a steep edge they take in its tail.", "The empty d shell of Sr is projected on for the shares, and not for the counts.", "The d shell of Sr is wide enough to take in part of the neighbours' states, so its weight at the Fermi level can be too high.", "These states are calculated without spin–orbit coupling, which would split Ir 5d and Pt 5d."], "caution": "Some of these results are doubtful; see the notes after them.", "structure": {"cell": {"a": 9.629}, "sites": [["Sr", "8c", 0.25, 0.25, 0.25], ["Ir", "4a", 0, 0, 0], ["Pt", "4b", 0.5, 0.5, 0.5], ["Zn", "24e", 0.2489, 0, 0]], "relaxed_in": "r²SCAN", "starting_structure": "a calculated one from the Alexandria database"}, "values": {"filled_shells": {"Ir 5d": {"electrons_per_atom": 8.7, "centre_eV": -2.84, "lower_mark_eV": -5.3, "upper_mark_eV": -1.9}, "Pt 5d": {"electrons_per_atom": 9.4, "centre_eV": -3.74, "lower_mark_eV": -5.9, "upper_mark_eV": -2.6}, "Zn 3d": {"electrons_per_atom": 10.0, "centre_eV": -7.2, "lower_mark_eV": -7.6, "upper_mark_eV": -6.8}}, "states_at_the_fermi_level_per_eV_per_atom": 0.19, "mean_states_per_eV_per_atom_in_ranges_from_the_fermi_level": {"−1.5 to 0 eV": 0.31, "−0.3 to 0 eV": 0.26, "0 to 0.3 eV": 0.21, "0 to 1.5 eV": 0.41}, "shares_at_the_fermi_level_percent": {"Sr 4d": 37, "Ir 5d": 6, "Pt 5d": 4, "Zn 3d": 1, "the rest": 51}, "states_at_the_fermi_level_per_eV_per_atom_of_its_element": {"Sr 4d": 0.35, "Ir 5d": 0.11, "Pt 5d": 0.082, "Zn 3d": 0.004}}, "ground_state": {"method": "r²SCAN", "program": "our DFT code", "energy_above_hull_meV_per_atom": 51, "magnetic_order": "none"}, "notes_on_the_results": {"notes": ["Within 1.5 eV of the Fermi level the density of states, per eV and atom and averaged over about 0.1 eV, is highest (0.67) at +0.80 eV. Within 1.5 eV of the Fermi level it is lowest (0.19) at the Fermi level.", "The rest of the states lies in shells that aren't named, such as most elements' outer s, or in no orbital, as between the atoms. At the Fermi level it is so large that the named shells are a poor description. Most metals' empty p shells aren't projected on, so their neighbours' counts and shares take in part of that weight."]}, "run_times": {"this_property": ["Our DFT code, r²SCAN single point with density of states, 2 runs (10 atoms, 7×7×7 k-mesh, 12×12×12 k-mesh for the density of states): 30 to 35 s each on 4 vCPUs (AMD EPYC).", "Of these, the runs added for the analysis of the shells (methods run: r²SCAN) used 2.0 vCPU-minutes.", "Of these, the runs added for the analysis of the Fermi level (methods run: r²SCAN) used 2.3 vCPU-minutes.", "A calculation may also rest on runs that weren't added for it."]}}